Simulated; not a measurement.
{"formula": "Cu5Te6", "space_group": "C2/m", "property": "plasma frequency and Fermi velocity", "method": {"name": "r²SCAN", "program": "The DFT code and BoltzTraP2 26.3.1", "known_error": "In our tests on 28 metals, its plasma frequencies missed the measured ones by 13% in the median and were mostly too high, most of all in the magnets Fe and FeSn, at 1.7 and 2.6 times the measured."}, "notes": ["BoltzTraP2 interpolated the bands from 4906 irreducible k-points. The sums over the Fermi surface are at 300 K, without spin–orbit coupling. The plasma frequency is Drude's, unscreened. All electrons are taken to have one mean free path λ, which isn't calculated. Correlations that make electrons heavier are left out."], "caution": "The crystal's structure or ground state is in some doubt; see the notes after the results.", "values": {"plasma_frequency_eV": 4.62, "rms_fermi_velocity_1e5_m_per_s": 5.79, "resistivity_times_mean_free_path_1e-16_ohm_m2": 14.4, "lowest_plasma_frequency_eV": 4.25, "highest_plasma_frequency_eV": 5.13, "resistivity_times_mean_free_path_along_best_axis_1e-16_ohm_m2": 12.2, "resistivity_times_mean_free_path_along_worst_axis_1e-16_ohm_m2": 16.4}, "structure": {"cell": {"a": 6.646, "b": 11.588, "c": 6.76, "beta": 109.72}, "sites": [["Cu", "2a", 0, 0, 0], ["Cu", "4g", 0, 0.3288, 0], ["Cu", "4h", 0, 0.1646, 0.5], ["Te", "4i", 0.2469, 0, 0.7754], ["Te", "8j", 0.236, 0.1728, 0.2545]], "relaxed_in": "r²SCAN", "starting_structure": "a calculated one from the Alexandria database"}, "ground_state": {"method": "r²SCAN", "program": "dft", "energy_above_hull_meV_per_atom": 105, "magnetic_order": "none"}, "notes_on_the_results": {"notes": ["The plasma frequency is 5.13 eV at 8° from [101], 4.43 along b and 4.25 at 7° from [10−1], with a root mean square of 4.62. On their own k-mesh, these sums have 0.54 states per eV and atom at the Fermi level.", "The resistivity times λ is 12.2 × 10⁻¹⁶ Ω m² at 13° from [101], 15.4 along b and 16.4 at 12° from [10−1], with a harmonic mean of 14.4.", "The remaining notes are on the crystal's structure and ground state.", "Started from a learned potential's guess instead, DFT relaxes the crystal into another form, with space group C2/m and 25.34 Å³ per atom, which is 9 meV per atom lower, and which the energy above the hull doesn't count."]}, "run_times": {"this_property": ["r²SCAN single point with band energies, 14 runs (11 atoms, 192 k-points): from 20 s (bands at 320 k-points) to 94 s (bands at 981 k-points) on 16 vCPUs, summing to 12 min.", "BoltzTraP2, band interpolation and Boltzmann transport, 4 runs (11 atoms, 6 bands): from 5 s (94 irreducible k-points) to 22 s (1,828 irreducible k-points) on 4 vCPUs (AMD EPYC), summing to 44 s.", "BoltzTraP2, band interpolation and Boltzmann transport (11 atoms, 6 bands, 4,906 irreducible k-points): 65 s on 32 vCPUs (Intel Xeon).", "Together these used 3.8 vCPU-hours."]}}